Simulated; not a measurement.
{"formula": "Sb2XeF14", "space_group": "P-1", "property": "relaxed structure and formation energy", "method": {"name": "r²SCAN+rVV10", "program": "dft", "known_error": "On crystals of molecules or chains in our tests, it missed measured formation enthalpies by 0.07 eV per atom and volumes by 3% on average; but in 131 F-rich crystals, r²SCAN+rVV10, mostly without a U, made every volume smaller than the measured one, by 6% on average. Its competing phases and elements may have used any of our builds. Put on one zero, their energies agreed within 0.13 meV per atom in nine of ten, but about one magnetic run in fifty ended in another state."}, "notes": ["The values with spin–orbit coupling rest on a further run, with no atom moved. All the others leave it out.", "The hull is built from a list of measured and predicted phases of these elements, in the same method. Most of those were relaxed by a learned potential and then loosely by DFT, which in a few left the potential's cell as it was.", "The cohesive energy is relative to free atoms, and not to free molecules.", "A label such as Sb1 counts that element's sites, in the structure's order.", "Our list of phases has no other structure of this formula, so none was compared.", "In a crystal of molecules, the gap in r²SCAN+rVV10 was typically 35 to 45% narrower than by G₀W₀ in our tests."], "values": {"formation_energy_eV_per_atom": -1.962, "energy_above_hull_meV_per_atom": 12, "cohesive_energy_eV_per_atom": 3.02, "band_gap_eV": 3.12, "gap_is_direct": false, "least_direct_gap_eV": 3.14, "density_g_per_cm3": 4.35, "volume_Å3_per_atom": 14.38, "magnetic_order": "none", "formation_energy_with_spin_orbit_eV_per_atom": -1.961, "band_gap_with_spin_orbit_eV": 3.14, "least_direct_gap_with_spin_orbit_eV": 3.16, "dimensions_of_bonding": 0, "is_polar": false, "nearest_neighbours_Å": {"Sb–F": 1.86, "Xe–F": 1.86}, "neighbours": {"Sb1 and Sb2": "6 F at 1.86 to 2.05 Å [SbF₆ octahedron, uneven bonds, angles 84 to 97°]", "Xe": "3 F (1 at 1.86 and 2 at 1.91 Å)", "F1, F2, F3, F4, F5, F7, F8, F10, F11 and F13": "1 Sb at 1.86 to 1.93 Å", "F6": "2 Sb at 2.02 and 2.05 Å (153° apart)", "F9, F12 and F14": "1 Xe at 1.86 to 1.91 Å"}, "shortest_distances_of_other_pairs_Å": {"Sb–Sb": 3.96}, "lowest_mixture_of_other_formulas": [{"formula": "Sb2XeF16", "space_group": "P-1", "share_of_atoms": 0.559, "formation_energy_eV_per_atom": -1.865, "structure_is_from": "the Materials Project"}, {"formula": "Sb2XeF12", "space_group": "P2_1", "share_of_atoms": 0.441, "formation_energy_eV_per_atom": -2.111}], "energy_above_that_mixture_meV_per_atom": 12}, "measured": ["Measured at an unlisted temperature: a = 8.004 Å, b = 8.237 Å, c = 9.630 Å, α = 67.43°, β = 89.00° and γ = 67.41° (McKee et al., Inorganic Chemistry 12, 1713, 1973; COD 4343709). The relaxed volume is 8.6% smaller. In the measured cell, the relaxed fractional coordinates put every atom within 0.24 Å of its measured place.", "Measured: density 3.98 g/cm³ (triclinic).", "Measured: density 3.98 g/cm³ (298 K)."], "structure": {"cell": {"a": 7.822, "b": 8.051, "c": 9.302, "alpha": 68.31, "beta": 87.85, "gamma": 65.14}, "sites": [["Sb", "2i", 0.0094, 0.1727, 0.2082], ["Sb", "2i", 0.3063, 0.1187, 0.7293], ["Xe", "2i", 0.3121, 0.5431, 0.2526], ["F", "2i", 0.0864, 0.2673, 0.801], ["F", "2i", 0.1317, 0.9721, 0.1319], ["F", "2i", 0.1585, 0.3056, 0.1223], ["F", "2i", 0.1595, 0.011, 0.4017], ["F", "2i", 0.1664, 0.6875, 0.9827], ["F", "2i", 0.1629, 0.9621, 0.7132], ["F", "2i", 0.1498, 0.6349, 0.7211], ["F", "2i", 0.1885, 0.2867, 0.5231], ["F", "2i", 0.2066, 0.6411, 0.4097], ["F", "2i", 0.3958, 0.9311, 0.9336], ["F", "2i", 0.4356, 0.2654, 0.7381], ["F", "2i", 0.4888, 0.3971, 0.1472], ["F", "2i", 0.5028, 0.9532, 0.6557], ["F", "2i", 0.4898, 0.6305, 0.5837]], "relaxed_in": "r²SCAN+rVV10", "before_relaxation": {"source": "a measured one from the Crystallography Open Database", "space_group": "P-1", "cell": {"a": 8.004, "b": 8.237, "c": 9.63, "alpha": 67.43, "beta": 89, "gamma": 67.41}, "sites": [["Sb", "2i", 0.0093, 0.1676, 0.2102], ["Sb", "2i", 0.2947, 0.1291, 0.7279], ["Xe", "2i", 0.3135, 0.5509, 0.2452], ["F", "2i", 0.0883, 0.2697, 0.7897], ["F", "2i", 0.1376, 0.9759, 0.1456], ["F", "2i", 0.1462, 0.3111, 0.1319], ["F", "2i", 0.1485, 0.0213, 0.4007], ["F", "2i", 0.1482, 0.7079, 0.979], ["F", "2i", 0.1498, 0.9771, 0.7154], ["F", "2i", 0.1524, 0.6569, 0.7269], ["F", "2i", 0.1881, 0.2916, 0.5264], ["F", "2i", 0.2331, 0.6328, 0.4022], ["F", "2i", 0.3774, 0.9452, 0.9274], ["F", "2i", 0.4218, 0.2717, 0.7383], ["F", "2i", 0.458, 0.4164, 0.1367], ["F", "2i", 0.4772, 0.9736, 0.6604], ["F", "2i", 0.4952, 0.6258, 0.6012]]}}, "notes_on_the_results": {"notes": ["DFT reaches this structure both by itself and after a learned potential has taken the relaxation's first steps. No distortion of lower symmetry was looked for, except any that an order of spins or orbitals brings, so the crystal may be unstable against one.", "Its volume ends 9% smaller than in the measured structure from which it began. The calculation leaves out thermal and zero-point expansion.", "Through its 6 F, each Sb shares a corner with 1 Sb (Sb–F–Sb 153°). Through its 3 F, Xe shares no corner.", "The strongest bonds, judged by their lengths, form separate Sb₂F₁₁ and XeF₃ groups, and the shortest contact between those is Xe–F at 2.43 Å.", "The formation energy is relative to rhombohedral Sb, Xe atoms and F₂ molecules.", "The relaxed crystal is itself among the listed phases, one from the Materials Project, and the Materials Project or the COD lists a sample in its space group.", "No moments survive from a start with parallel spins.", "The band gap is indirect, from the zone-boundary point k = (0.5, 0, 0) to the zone-boundary point k = (0.5, 0, −0.5). The least direct gap lies at a point near k = (0.39, −0.04, 0.24). Here k is in the reciprocal axes of the conventional cell."]}, "run_times": {"relaxation_and_ground_state": ["The learned potential PET-MAD, first guess at the structure, which DFT may not use (34 atoms): 38 s on 4 vCPUs (AMD EPYC).", "r²SCAN+rVV10 single point, 3 runs (34 atoms): from 10 s (18 k-points) to 30 s (3×3×3 k-mesh, spin-polarised) on 16 vCPUs (Intel Xeon), summing to 69 s.", "r²SCAN+rVV10 relaxation, 4 runs (34 atoms): from 18 s (12 k-points, 8 steps) to 48 s (80 k-points, 2 steps) on 16 vCPUs (Intel Xeon), summing to 2.2 min.", "r²SCAN+rVV10 single point with band energies, 3 runs (34 atoms, 3×3×3 k-mesh): from 17 s (bands at 45 k-points) to 99 s (bands at 108 k-points) on 16 vCPUs (Intel Xeon), summing to 2.4 min.", "r²SCAN+rVV10+SOC single point with band energies (34 atoms, 18 k-points, bands at 13 k-points): 34 s on 16 vCPUs (Intel Xeon).", "Together these used 1.7 vCPU-hours."]}}